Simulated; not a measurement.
{"formula": "C19H16N4S", "space_group": "P-1", "property": "relaxed structure and formation energy", "method": {"name": "r²SCAN+rVV10", "program": "dft", "known_error": "On molecular and organic crystals with hydrogen in our tests, none with a Hubbard U, it put 14 formation energies 0.1 eV per atom below their measured enthalpies, and made volumes 5% too small, on average. Its competing phases and elements may have used any of our builds. Put on one zero, their energies agreed within 0.13 meV per atom in nine of ten, but about one magnetic run in fifty ended in another state."}, "notes": ["The hull is built from a list of measured and predicted phases of these elements, in the same method. Most of those were relaxed by a learned potential and then loosely by DFT, which in a few left the potential's cell as it was.", "The formation energy leaves out zero-point energy, which matters with so much hydrogen.", "The cohesive energy is relative to free atoms, and not to free molecules.", "An organic compound can lie far above the hull and still keep, since its bonds change only over high barriers.", "The groups are judged by their atoms' distances, and leave out bonds to metals.", "A label such as C1 counts that element's sites, in the structure's order.", "The formation energy is relative to graphite, H₂ molecules, N₂ molecules and orthorhombic S₈.", "Our list of phases has no other structure of this formula, so none was compared."], "caution": "Some of these results are doubtful; see the notes after them.", "values": {"formation_energy_eV_per_atom": 0.035, "energy_above_hull_meV_per_atom": 228, "cohesive_energy_eV_per_atom": 5.12, "band_gap_eV": 1.73, "gap_is_direct": true, "least_direct_gap_eV": 1.73, "density_g_per_cm3": 1.45, "volume_Å3_per_atom": 9.54, "magnetic_order": "none", "covalent_groups_of_non_metals_per_formula_unit": {"C19H16N4S": 1}, "dimensions_of_bonding": 0, "is_polar": false, "nearest_neighbours_Å": {"C–H": 1.08, "N–N": 1.28, "C–N": 1.31, "C–C": 1.37, "C–S": 1.73}, "neighbours": {"C1, C4 and C8": "1 N at 1.34 to 1.39 Å and 2 C at 1.39 to 1.46 Å", "C2, C5, C7, C11, C12, C13, C14, C15 and C17": "1 H at 1.08 to 1.09 Å and 2 C at 1.39 to 1.40 Å (C–C–C 117 to 121°)", "C3 and C6": "3 C at 1.40 to 1.46 Å", "C9": "3 H at 1.09 Å and 1 N at 1.45 Å", "C10": "3 H at 1.09 Å and 1 C at 1.49 Å", "C16": "2 C at 1.37 and 1.49 Å (128° apart) and 1 S at 1.73 Å", "C18": "2 N at 1.31 and 1.37 Å (124° apart) and 1 S at 1.76 Å", "C19": "1 H at 1.08 Å, 1 N at 1.37 Å and 1 C at 1.37 Å (N–C–C 117°)", "H1, H2, H3, H4, H5, H6, H7, H8, H9, H10, H11, H12, H13, H14, H15 and H16": "1 C at 1.08 to 1.09 Å", "N1": "3 C (1 at 1.36, 1 at 1.39 and 1 at 1.45 Å)", "N2 and N3": "1 N at 1.28 Å and 1 C at 1.34 to 1.37 Å (N–N–C 111 to 118°)", "N4": "2 C at 1.31 and 1.37 Å (110° apart)", "S": "2 C at 1.73 and 1.76 Å (89° apart)"}, "lowest_mixture_of_other_formulas": [{"formula": "C", "share_of_atoms": 0.463}, {"formula": "(NH4)2S", "space_group": "Fm-3m", "share_of_atoms": 0.275, "formation_energy_eV_per_atom": -0.377, "structure_is_from": "OQMD"}, {"formula": "NH3", "space_group": "P2_13", "share_of_atoms": 0.2, "formation_energy_eV_per_atom": -0.365, "structure_is_from": "the Materials Project"}, {"formula": "CH4", "space_group": "I-43m", "share_of_atoms": 0.062, "formation_energy_eV_per_atom": -0.258, "structure_is_from": "the Materials Project"}], "energy_above_that_mixture_meV_per_atom": 228}, "structure": {"cell": {"a": 8.809, "b": 8.992, "c": 10.876, "alpha": 105.61, "beta": 106.19, "gamma": 101.03}, "sites": [["C", "2i", 0.0243, 0.4545, 0.2782], ["C", "2i", 0.0135, 0.7126, 0.2392], ["C", "2i", 0.0591, 0.7582, 0.6526], ["C", "2i", 0.0658, 0.3917, 0.3854], ["C", "2i", 0.0901, 0.8732, 0.5915], ["C", "2i", 0.1057, 0.6111, 0.2776], ["C", "2i", 0.0935, 0.8683, 0.253], ["C", "2i", 0.1671, 0.7821, 0.7839], ["C", "2i", 0.1898, 0.6486, 0.958], ["C", "2i", 0.1904, 0.1757, 0.0991], ["C", "2i", 0.2243, 0.0097, 0.6642], ["C", "2i", 0.2785, 0.668, 0.3278], ["C", "2i", 0.2649, 0.9248, 0.3057], ["C", "2i", 0.3003, 0.9187, 0.8578], ["C", "2i", 0.3274, 0.0331, 0.796], ["C", "2i", 0.3529, 0.3013, 0.1617], ["C", "2i", 0.3571, 0.8239, 0.3422], ["C", "2i", 0.3788, 0.5046, 0.6942], ["C", "2i", 0.4187, 0.4085, 0.1083], ["H", "2i", 0.01, 0.8565, 0.4904], ["H", "2i", 0.0211, 0.9473, 0.2268], ["H", "2i", 0.1202, 0.327, 0.7929], ["H", "2i", 0.1165, 0.5467, 0.9717], ["H", "2i", 0.1185, 0.1887, 0.0052], ["H", "2i", 0.12, 0.1857, 0.1679], ["H", "2i", 0.2034, 0.0537, 0.0739], ["H", "2i", 0.1955, 0.7595, 0.0337], ["H", "2i", 0.2474, 0.1024, 0.6197], ["H", "2i", 0.3141, 0.6373, 0.9726], ["H", "2i", 0.3273, 0.0475, 0.3194], ["H", "2i", 0.3499, 0.5899, 0.3572], ["H", "2i", 0.3791, 0.935, 0.9594], ["H", "2i", 0.3607, 0.4094, 0.0066], ["H", "2i", 0.4291, 0.1427, 0.8502], ["H", "2i", 0.4906, 0.8675, 0.3828], ["N", "2i", 0.1144, 0.6517, 0.8225], ["N", "2i", 0.2011, 0.4736, 0.4966], ["N", "2i", 0.2329, 0.4126, 0.5915], ["N", "2i", 0.4322, 0.4816, 0.8108], ["S", "2i", 0.4874, 0.3356, 0.3227]], "relaxed_in": "r²SCAN+rVV10", "before_relaxation": {"source": "a measured one from the Crystallography Open Database", "space_group": "P-1", "cell": {"a": 9.251, "b": 9.275, "c": 11.097, "alpha": 106.26, "beta": 106.54, "gamma": 103.34}, "sites": [["C", "2i", 0.0324, 0.4616, 0.2859], ["C", "2i", 0.0378, 0.7202, 0.2583], ["C", "2i", 0.0526, 0.7522, 0.6553], ["C", "2i", 0.0721, 0.399, 0.3868], ["C", "2i", 0.0817, 0.8684, 0.5996], ["C", "2i", 0.1183, 0.6163, 0.2867], ["C", "2i", 0.1231, 0.87, 0.2695], ["C", "2i", 0.1608, 0.7736, 0.7821], ["C", "2i", 0.1814, 0.6384, 0.9485], ["C", "2i", 0.1894, 0.1815, 0.0887], ["C", "2i", 0.2172, 0.0033, 0.6738], ["C", "2i", 0.2842, 0.6656, 0.3254], ["C", "2i", 0.2864, 0.9171, 0.3089], ["C", "2i", 0.2963, 0.9093, 0.8561], ["C", "2i", 0.3228, 0.0235, 0.8], ["C", "2i", 0.3545, 0.3044, 0.1552], ["C", "2i", 0.3677, 0.8158, 0.3364], ["C", "2i", 0.3805, 0.5105, 0.6953], ["C", "2i", 0.4254, 0.4083, 0.1082], ["H", "2i", 0.009, 0.858, 0.515], ["H", "2i", 0.068, 0.939, 0.253], ["H", "2i", 0.085, 0.313, 0.773], ["H", "2i", 0.118, 0.559, 0.962], ["H", "2i", 0.125, 0.188, 0.001], ["H", "2i", 0.128, 0.198, 0.14], ["H", "2i", 0.19, 0.078, 0.068], ["H", "2i", 0.192, 0.732, 0.017], ["H", "2i", 0.238, 0.086, 0.637], ["H", "2i", 0.276, 0.616, 0.953], ["H", "2i", 0.338, 0.015, 0.314], ["H", "2i", 0.338, 0.598, 0.342], ["H", "2i", 0.365, 0.924, 0.94], ["H", "2i", 0.375, 0.41, 0.019], ["H", "2i", 0.418, 0.129, 0.853], ["H", "2i", 0.474, 0.849, 0.366], ["N", "2i", 0.1075, 0.6433, 0.8159], ["N", "2i", 0.2085, 0.4815, 0.4996], ["N", "2i", 0.2335, 0.4184, 0.5892], ["N", "2i", 0.4248, 0.4847, 0.8076], ["S", "2i", 0.4812, 0.3355, 0.3145]]}}, "measured": ["Measured at 294 K: a = 9.251 Å, b = 9.275 Å, c = 11.097 Å, α = 106.26°, β = 106.54° and γ = 103.34° (Acta Crystallographica E, 2007; COD 2214464). The relaxed volume is 7.5% smaller. In the measured cell, the relaxed fractional coordinates put every atom but H within 0.28 Å of its measured place, and every H within 0.49 Å. A measured place of H is often rough, above all where it was found with X-rays, which hardly see H and put it too near the atom that it is bonded to."], "notes_on_the_results": {"notes": ["DFT reaches this structure both by itself and after a learned potential has taken the relaxation's first steps. No distortion of lower symmetry was looked for, except any that an order of spins or orbitals brings, so the crystal may be unstable against one.", "Its volume ends 7% smaller than in the measured structure from which it began. The calculation leaves out thermal and zero-point expansion.", "The strongest bonds, judged by their lengths, form separate C₁₉H₁₆N₄S groups, and the shortest contact between those is H–H at 2.03 Å. Between atoms other than H it is C–N at 3.24 Å.", "No moments survive from a start with parallel spins.", "The band gap is direct, at the zone-boundary point k = (−0.5, 0.5, 0.5). The conduction bands are as low at a point near k = (0.4, 0.23, −0.31), to within 0.01 eV. Here k is in the reciprocal axes of the conventional cell.", "In our tests on crystals of molecules, so narrow a gap in r²SCAN+rVV10 was typically 25 to 40% narrower than HSE06's, which may itself be too narrow."]}, "run_times": {"relaxation_and_ground_state": ["The learned potential PET-MAD, first guess at the structure, which DFT may not use (80 atoms): 44 s on 4 vCPUs (Intel Xeon).", "r²SCAN+rVV10 single point, 2 runs (80 atoms, 12 k-points, spin-polarised): 28 to 30 s each on 16 vCPUs (Intel Xeon).", "r²SCAN+rVV10 relaxation, 4 runs (80 atoms): from 23 s (18 k-points, 2 steps) to 64 s (12 k-points, 14 steps) on 16 vCPUs (Intel Xeon), summing to 3.0 min.", "r²SCAN+rVV10 single point with band energies, 3 runs (80 atoms, 18 k-points): from 28 s (bands at 15 k-points) to 62 s (bands at 70 k-points) on 16 vCPUs (Intel Xeon), summing to 2.0 min.", "Together these used 99 vCPU-minutes."]}}